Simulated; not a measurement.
{"formula": "Sr2CaCu3O6", "space_group": "P4/mmm", "property": "a calculation that gave no result", "of": {"calculation": "magnetocrystalline anisotropy", "settings": {"functional": "r2SCAN", "self-consistent": false}}, "method": {"name": "magnetocrystalline anisotropy, for the crystal as relaxed in r²SCAN+U (U = 3 eV on Cu)", "program": "dft"}, "notes": ["The remaining notes are on the crystal's structure and ground state.", "r²SCAN+U can choose the wrong magnetic order, or give one to a crystal that really has none."], "caution": "The crystal's structure or ground state is in some doubt; see the notes after the results.", "structure": {"cell": {"a": 3.754, "c": 11.663}, "sites": [["Sr", "2g", 0, 0, 0.2971], ["Ca", "1a", 0, 0, 0], ["Cu", "1d", 0.5, 0.5, 0.5], ["Cu", "2h", 0.5, 0.5, 0.1462], ["O", "2h", 0.5, 0.5, 0.3463], ["O", "4i", 0, 0.5, 0.134]], "relaxed_in": "r²SCAN+U (U = 3 eV on Cu)", "starting_structure": "a calculated one from the Alexandria database"}, "ground_state": {"method": "r²SCAN+U", "program": "dft", "energy_above_hull_meV_per_atom": 90, "magnetic_order": "antiferromagnetic", "kind_of_order_is_decided_in_this_method": false}, "notes_on_the_results": {"notes": ["The anisotropy is not settled, since in r²SCAN the moments shrink to 0.13 μB or less, from 0.45 in the ground state.", "The remaining notes are on the crystal's structure and ground state.", "The magnetic order is undecided, since the lowest states are too close to rank with confidence.", "The crystal comes out as a metal with its U, which suits insulators: a U favours moments, and an order of charges or orbitals that would open a gap can be missed."]}, "run_times": {"this_calculation": ["r²SCAN single point with force-theorem magnetic anisotropy, 2 runs (24 atoms, 162 k-points, spin-polarised): 73 s to 2.7 min each on 16 vCPUs (AMD EPYC)."]}}